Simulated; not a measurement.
{"formula": "TiFeSb", "space_group": "F-43m", "property": "surface energy and work function", "of": {"face": "(1 0 0)", "terminations": ["Fe, with TiSb at 1.50 Å beneath it as cut", "TiSb, with Fe at 1.50 Å beneath it as cut"]}, "method": {"name": "r²SCAN on a slab", "program": "dft", "known_error": "In our r²SCAN tests on four faces of Fe and Ni, work functions were 0.25 to 1.0 eV too low, and Fe's mean surface energy matched measurement; other magnets' are untested."}, "notes": ["Those differ slightly, which adds to the error of any difference between the runs, and can by itself fail a check.", "The slab was started in the crystal's magnetic order, and no other was tried at the face.", "The surface stress is rough: in our test on one face of a metal, it went from 0.8 to 1.9 N/m with the mesh and the thickness.", "The moments are sizes, for each element's outermost atoms, however deep those lie. Each is within a sphere whose radius is about 0.4 of its atom's shortest bond, so a change in that bond at the face changes the value by that alone.", "The cut breaks 11.1 Fe–Sb (2.60 Å), 11.1 Ti–Fe (2.60 Å) and 11.1 Ti–Sb (3.00 Å) bonds per nm², for the two new faces together.", "The slab's two sides differ, so its energy and stress are their means, and any pair of numbers is in the order of the terminations.", "The slab is bare and stoichiometric. A learned potential (PET-OMat) chose its cut and starting positions, from which r²SCAN relaxed it, with its middle held. A reconstruction may have been missed, and no other thickness was tried.", "The values leave out spin–orbit coupling.", "The remaining notes are on the crystal's structure and ground state.", "r²SCAN puts the magnetic metals Cr, Fe and Co too low in energy beside many of their compounds, so one that has been made can seem unstable, most of all where that element is among its competing phases.", "r²SCAN can give a metal moments that are too large, or that the real one lacks, and can choose the wrong order."], "values": {"mean_surface_energy_J_per_m2": 1.6, "work_function_eV": [3.14, 3.76], "mean_tensile_surface_stress_averaged_over_directions_N_per_m": 1.5, "outer_atoms_move_out_from_slab_middle_A": [{"Fe": -0.01}, {"Sb": 0.07, "Ti": -0.1}], "moment_within_spheres_of_topmost_atoms_μB": [{"Fe": 2.85, "Ti": 1.11}, {"Fe": 2.21, "Ti": 0.97}], "their_moment_within_spheres_in_the_crystal_μB": [{"Fe": 2.04, "Ti": 0.84}, {"Fe": 2.04, "Ti": 0.84}]}, "structure": {"cell": {"a": 5.997}, "sites": [["Ti", "4a", 0, 0, 0], ["Fe", "4c", 0.25, 0.25, 0.25], ["Sb", "4b", 0.5, 0.5, 0.5]], "relaxed_in": "r²SCAN", "starting_structure": "a calculated one from the Materials Project", "slab": {"atoms": 12, "thickness_A": 12.0, "surface_cell": {"a": 4.24, "b": 4.24, "gamma": 90.0}}}, "ground_state": {"method": "r²SCAN", "program": "dft", "energy_above_hull_meV_per_atom": 22, "magnetic_order": "ferrimagnetic"}, "notes_on_the_results": {"notes": ["Another cut of this face gives 1.6 J/m²."]}, "run_times": {"this_property": ["The learned potential PET-OMat, first guess at the structure, which DFT may not use (3 atoms): 17 s on 4 vCPUs (Intel Xeon).", "The learned potential PET-OMat, screening and relaxations of candidate slabs, 3 runs (at most 96 atoms): from 19 s (1 face) to 54 s (7 faces) on 16 vCPUs (Intel Xeon), summing to 96 s.", "r²SCAN relaxation in a fixed cell, 4 runs (spin-polarised, cell with vacuum): from 26 s (12 atoms, 81 k-points, 4 steps) to 59 s (15 atoms, 63 k-points, 5 steps) on 16 vCPUs (AMD EPYC), summing to 2.7 min.", "r²SCAN single point, 5 runs (spin-polarised): from 26 s (12 atoms, 169 k-points, cell with vacuum) to 85 s (15 atoms, 130 k-points, cell with vacuum) on 16 vCPUs (AMD EPYC), summing to 4.2 min.", "r²SCAN single point, 2 runs (3 atoms, spin-polarised): 1.9 min (3,211 k-points) and 1.9 min (3,718 k-points) on 4 vCPUs (AMD EPYC).", "r²SCAN single point (3 atoms, 4,030 k-points, spin-polarised): 9.5 min on 4 vCPUs (AMD EPYC).", "Together these used 3.2 vCPU-hours.", "These runs were for 4 cuts of its faces together."]}}